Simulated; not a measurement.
{"formula": "BaSrAuP", "space_group": "F-43m", "property": "lattice thermal conductivity", "of": {"temperature_K": 300}, "method": {"name": "the phonons' Boltzmann equation with three-phonon, four-phonon and isotope scattering, and wave-like tunnelling between branches, on forces from r²SCAN+rVV10", "program": "The DFT code, phono3py 4.13 and FourPhonon 1.3, with our own scripts for the force constants", "known_error": "In our test of r²SCAN near 300 K on 44 crystals that are bonded in three dimensions, it lay typically 13% above single crystals' measured values and 50% above polycrystals', and one in ten was off by a factor of 2."}, "notes": ["Ba and Sr are ordered here on sites with like surroundings, over which a real sample may mix them at random. The conductivity is the ordered model's. Scattering by disorder is left out, so the disordered alloy's may be several times lower, above all where it mixes unlike masses.", "The conductivity is a mean over directions, for the perfect lattice as it is at 0 K, whether or not that survives to this temperature.", "The force constants were fitted to the forces in 84 randomly displaced supercells, with Born charges found by perturbation theory with r²SCAN.", "The strongest bonds set the cubic forces' share, which says little of a loosely held atom.", "The carriers' medians are weighted by the heat that each mode carries, and that of the free path needn't be the product of the other two. These medians follow whichever modes still carry the heat, so more scattering can raise them.", "Branches are counted from the lowest at each wavevector.", "The phonons' mesh has 3,375 wavevectors, and a listed mode's share of the heat is that of all its equivalent wavevectors together. The modes nearest Γ also stand for the longer waves that the mesh misses, so their shares, and those of the lowest frequencies, depend on the mesh.", "Tunnelling between branches is in the conductivity, and is left out of the shares of the heat and of the medians.", "Wavevectors q are in the reciprocal axes of the conventional cell.", "The values leave out spin–orbit coupling."], "caution": "The crystal's structure or ground state is in some doubt; see the notes after the results.", "values": {"conductivity_W_per_m_K": 1.2, "isotopically_pure_conductivity_W_per_m_K": 1.2, "conductivity_in_100_nm_grains_W_per_m_K": 0.96, "frequency_below_which_heat_is_carried_in_100_nm_grains_cm-1": {"50%": 73, "90%": 168}, "percent_of_heat_by_the_lowest_three_branches_in_100_nm_grains": 40, "lattice_thermal_diffusivity_mm2_per_s": 0.8, "isochoric_heat_capacity_MJ_per_m3_K": 1.44, "heat_carriers": {"median_free_path_nm": 3.1, "median_speed_km_per_s": 1.6, "median_lifetime_ps": 2.9, "percent_of_heat_capacity_that_carries_half_the_heat": 4.9}, "frequency_below_which_heat_is_carried_cm-1": {"50%": 49, "90%": 161}, "percent_of_heat_by_frequency_cm-1": {"0 to 20": 22, "20 to 40": 25, "40 to 60": 3, "60 to 80": 16, "80 to 100": 12, "100 to 120": 8, "120 to 140": 3, "140 to 160": 0, "160 to 180": 4, "180 to 200": 5, "over 200": 1}, "percent_of_heat_by_branch": {"1": 13, "2": 19, "3": 19, "4": 5, "5": 9, "6": 10, "7 to 12": 25}, "modes_that_carry_the_most_heat": [{"branch": 3, "at": "q = (2/15, 0, 0)", "equivalent_wavevectors": 6, "frequency_cm-1": 21, "speed_km_per_s": 3.3, "lifetime_ps": 53, "percent_of_heat": 6.3}, {"branch": 2, "at": "q = (2/15, 2/15, 0)", "equivalent_wavevectors": 12, "frequency_cm-1": 18, "speed_km_per_s": 1.9, "lifetime_ps": 67, "percent_of_heat": 4.3}, {"branch": 3, "at": "q = (1/15, 1/15, 1/15)", "equivalent_wavevectors": 8, "frequency_cm-1": 16, "speed_km_per_s": 3.1, "lifetime_ps": 28, "percent_of_heat": 4.2}, {"branch": 1, "at": "q = (1/15, 1/15, 1/15)", "equivalent_wavevectors": 8, "frequency_cm-1": 10, "speed_km_per_s": 2.0, "lifetime_ps": 53, "percent_of_heat": 3.3}, {"branch": 2, "at": "q = (1/15, 1/15, 1/15)", "equivalent_wavevectors": 8, "frequency_cm-1": 10, "speed_km_per_s": 2.0, "lifetime_ps": 53, "percent_of_heat": 3.3}, {"branch": 3, "at": "q = (1/5, 1/15, 1/15)", "equivalent_wavevectors": 24, "frequency_cm-1": 32, "speed_km_per_s": 2.7, "lifetime_ps": 9.8, "percent_of_heat": 2.4}, {"branch": 3, "at": "q = (2/15, 2/15, 0)", "equivalent_wavevectors": 12, "frequency_cm-1": 27, "speed_km_per_s": 3.0, "lifetime_ps": 12, "percent_of_heat": 1.9}, {"branch": 2, "at": "q = (1/5, 1/15, 1/15)", "equivalent_wavevectors": 24, "frequency_cm-1": 18, "speed_km_per_s": 1.8, "lifetime_ps": 16, "percent_of_heat": 1.6}], "heat_capacity_weighted_anharmonic_linewidth_percent_of_frequency": 3.9, "cubic_forces_at_classical_thermal_displacements_percent_of_harmonic": 23, "four_phonon_percent_of_heat_carrying_phonons_scattering": 11, "tunnelling_percent_of_conductivity": 10}, "structure": {"cell": {"a": 7.657}, "sites": [["Ba", "4a", 0, 0, 0], ["Sr", "4b", 0.5, 0.5, 0.5], ["Au", "4c", 0.25, 0.25, 0.25], ["P", "4d", 0.75, 0.75, 0.75]], "relaxed_in": "r²SCAN+rVV10", "starting_structure": "a calculated one from the Alexandria database"}, "ground_state": {"method": "r²SCAN+rVV10", "program": "dft", "energy_above_hull_meV_per_atom": 67, "magnetic_order": "none"}, "notes_on_the_results": {"notes": ["The conductivity would be 12% higher without four-phonon scattering, and 1% lower in the relaxation-time approximation.", "Our own correction for the longest sound waves, which phono3py's mesh samples poorly, gives 8% of the conductivity.", "The grains' walls are taken to scatter every phonon. The conductivity in grains includes 0.12 W/(m K) of tunnelling, which was calculated again with the walls' scattering added to the modes' widths.", "Tunnelling isn't calculated again for the mean values without four-phonon scattering and with one isotope of each element, but is held at 0.12 W/(m K).", "By the fitted force constants, the lowest optical mode at Γ is 71 cm⁻¹, with 57% of its kinetic energy on Au, 23% on Ba and 15% on Sr; and the lowest mode of the waves that double the cell, at L, is 39 cm⁻¹, moving the atoms mostly across the wavevector, with 83% of its kinetic energy on Au and 13% on Ba. Under 40 cm⁻¹ the fit can be off by tens of cm⁻¹, and can hide a weak instability. A mode can be low because its atoms are heavy, so these shares needn't show which atom is held most loosely.", "A separate calculation of its harmonic spectrum, by frozen waves, found no imaginary mode at its own wavevectors.", "The remaining notes are on the crystal's structure and ground state.", "At its size, the gap in r²SCAN+rVV10 is typically 20 to 40% too narrow, by our tests, and can be under half the real one."]}, "run_times": {"this_property": ["Drawing of randomly displaced supercells: 1 s on 4 vCPUs (AMD EPYC).", "r²SCAN+rVV10 single point, 42 runs: from 14 s (16 atoms, 9 k-points) to 52 s (32 atoms, 6 k-points) on 4 vCPUs (Intel Xeon), summing to 21 min.", "r²SCAN+rVV10 single point, 46 runs: from 8 s (20 atoms, 18 k-points) to 60 s (32 atoms, 30 k-points) on 16 vCPUs, summing to 13 min.", "r²SCAN DFPT permittivity and Born charges with their ground state (4 atoms, 6×6×6 k-mesh, 10×10×10 k-mesh for the density and further k-points of its own for the field's response): 1.7 min on 4 vCPUs (Intel Xeon).", "phono3py and FourPhonon, phonon Boltzmann transport with three-phonon scattering and randomly sampled four-phonon processes, after a fit of force constants to given forces (4 atoms, 3,375 three-phonon q-points): 77 s on 16 vCPUs (AMD EPYC).", "Together these used 5.4 vCPU-hours."]}}